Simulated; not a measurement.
{"step": "CH3CH2OH* + F* → CH3CH2O* + HF*", "covered_by": "F*, 12 in the cell, or 10.7 a nm²", "face": "Mo(110)", "about": "Part of a network of reactions for the thermal atomic layer deposition of Mo on itself. The slab was cut from the crystal at rev-vdW-DF2's lattice (a = 3.149 Å), and is 6.7 Å thick, with its lowest 50% of atoms held. In rev-vdW-DF2's tests of this slab with Cl, CO and an adatom, a finer k-mesh than the energies' moved an energy of adsorption by up to 0.03 eV (1.5%), a wider cell (where the site was the same) by 0.02 eV (0.8%), and more held layers by 0.02 eV (0.9%), where the percentages are of those energies' mean size. ", "method": "Plane-wave PAW DFT in our DFT code. rev-vdW-DF2 made the structures and vibrations, from starts that learned potentials proposed, and r²SCAN+rVV10, optB88-vdW and RPBE are single points on those structures. optB88-vdW is close kin to rev-vdW-DF2, so their agreement shows little. RPBE has no dispersion, so it binds large fragments too weakly, to the slab and to each other. A star marks what is adsorbed. Energies are electronic, with no zero-point energy unless they say so. PET-MAD ran with D3 dispersion. The slab is Mo64, with its lowest 32 atoms held, in a cell of 1.12 nm² by 25 Å, with a dipole correction. Its k-mesh is 2×2 shifted for structures and 3×3 for energies, which are extrapolated from a Gaussian smearing of 0.2 eV. Each energy had a search for lower electronic states. rev-vdW-DF2's also tested for a magnet, and the other methods have spin only where it found one. In a bond or a structure the slab's atoms are marked (s) and the layer's (l), and z is from the slab's highest atom under the layer alone. Atoms count as bonded within 1.22 times the sum of their covalent radii plus 0.1 Å, and hollows of different stacking aren't told apart. Wavenumbers are with the slab held still, so by the reduced mass the stretch of a bond to one of its atoms is too low, by up to about half where that atom is much the lighter. The layer is held still too, so the stretch of a heavy atom's bond to one of its light atoms can be several times too low. The layer's copies are spectators, and whatever the equation names is added to them. Every structure has that same count, which stay whole on the slab but are arranged anew, and its energy is taken against the layer alone, as its own search arranged it, which needn't be the lowest way. What is added can squeeze the spectators into the rest of a small cell, which can cost more than on a wide face at this coverage. Only a metal atom that is added, bare or in a complex, may bond to spectators, and not if one of its ligands is their like. Any other bond to one counts as another species, and so as another step. Whether such a layer would form, or last at a process's temperature, isn't tested here. Each reactant and product is at its lowest found, in a cell of its own with the whole layer.", "the_layer_alone_in_rev-vdW-DF2": {"copies_by_their_bonds": {"F to 3 Mo": 8, "F to 2 Mo": 4}}, "search": "The learned potential PET-MAD began 18 scans and 40 guesses with the bonds half made, tried tops in 64 further arrangements of the spectators, and refined the lowest. DFT tried 3 of its lowest paths, and a lower one may exist. Moves between sites, of the spectators too, are taken to be faster than the step.", "known_errors": ["Against 15 barriers of small molecules on Ru, Rh, Ir and NiAl, derived from measurements (three are those of functionals that match molecular beams, one of them RPBE), the mean absolute error was 0.41 eV (46% of the mean size) in rev-vdW-DF2, 0.50 (55%) in r²SCAN+rVV10, 0.35 (39%) in optB88-vdW and 0.16 (18%) in RPBE. On average rev-vdW-DF2 put the 7 from the gas 0.56 eV (77%) too low, the 5 splittings on the surface 0.29 eV (31%) too low and the 3 recombinations 0.28 eV (22%) too high. In rev-vdW-DF2, 29 differences between them of over 0.2 eV (0.87 on average) were 58% off, and 86% had the right sign. So rev-vdW-DF2 missed our pass mark (0.2 eV and 25%, with differences under 50% off and 85% right in sign). RPBE met it. Trends between faces are barely tested. No measured case had a halogen, a precursor or a large ligand, or was on Mo or a silicide.", "That check is of clean faces. Among spectators only two values were checked, water's binding among O on Ru and CO's barrier to burning among O on Rh (with 0.44 of a layer, against the measured 0.5), and the mean absolute error was 0.18 eV (20% of the mean size) in rev-vdW-DF2, 0.33 (37%) in r²SCAN+rVV10, 0.18 (21%) in optB88-vdW and 0.27 (30%) in RPBE. These are too few for a pass.", "A lower arrangement may exist. A fragment that is no step's reactant has seldom had such a start.", "Of 161 random states and tops on covered faces, a search twice as long from another seed found one lower by over 0.1 eV for 29 (18%), by 1.12 eV at most, and only a higher one for 25. It found one for 1 of the 2 that had none.", "In 14 random cases with no spin in the narrower cells, VASP's r²SCAN+rVV10 gave the saddles' heights over their two ends within 0.008 eV of this program's on average (1.0% of their mean size), and 0.04 eV at worst."], "outcome": "The top is a saddle that was converged on DFT's forces, with a negative curvature along its mode. DFT relaxations from its two sides gave the structures before and after it. Those could stop at 0.05 eV/Å, so either may be a shelf and no true minimum.", "top_above_the_reactants_eV": {"covered": {"rev-vdW-DF2": 0.89, "r²SCAN+rVV10": 0.85, "optB88-vdW": 0.89, "RPBE": 0.95, "range": "0.10 eV, 11% of their mean size (0.04 eV without RPBE)"}, "clean": {"rev-vdW-DF2": 0.41, "r²SCAN+rVV10": 0.48, "optB88-vdW": 0.42, "RPBE": 0.43}}, "top_above_the_products_eV": {"covered": {"rev-vdW-DF2": 0.8, "r²SCAN+rVV10": 0.84, "optB88-vdW": 0.77, "RPBE": 0.63, "range": "0.21 eV, 28% of their mean size (0.07 eV without RPBE)"}, "clean": {"rev-vdW-DF2": 0.34, "r²SCAN+rVV10": 0.32, "optB88-vdW": 0.31, "RPBE": 0.38}}, "reaction_energy_eV": {"covered": {"rev-vdW-DF2": 0.09, "r²SCAN+rVV10": 0.0, "optB88-vdW": 0.12, "RPBE": 0.32, "range": "0.32 eV, 242% of their mean size (0.12 eV without RPBE)", "signs": "too near zero to tell"}, "clean": {"rev-vdW-DF2": 0.07, "r²SCAN+rVV10": 0.16, "optB88-vdW": 0.11, "RPBE": 0.05}}, "rise_of_the_top_from_the_clean_face_eV": {"rev-vdW-DF2": 0.33, "r²SCAN+rVV10": 0.33, "optB88-vdW": 0.28, "signs": "agree"}, "rates": {"about": "By transition-state theory, at kT/h over the highest in free energy of the top and the two sides, with no tunnelling, diffusion or count of equivalent paths. Where two fragments meet, a constant is per site, and is to be multiplied by both coverages. The adsorbate's atoms vibrate harmonically on a rigid slab, with imaginary modes and those under 50 cm⁻¹ raised to that, which understates the entropy of what is loosely bound. They leave out the layer's own vibrations and the entropy of its arrangements.", "°C": [200, 300, 400], "forward": {"rev-vdW-DF2_zero_point_change_to_the_top_eV": -0.08, "rev-vdW-DF2_prefactor_over_the_top_at_300_°C_per_s": "4.2e+13", "log10_rate_constant_per_s": {"rev-vdW-DF2": [4.9, 6.5, 7.6], "r²SCAN+rVV10": [5.4, 6.9, 8.0], "optB88-vdW": [4.9, 6.5, 7.6], "RPBE": [4.3, 6.0, 7.2], "range": [1.1, 0.9, 0.8], "range_without_RPBE": [0.5, 0.4, 0.4]}}, "backward": {"rev-vdW-DF2_zero_point_change_to_the_top_eV": -0.04, "rev-vdW-DF2_prefactor_over_the_top_at_300_°C_per_s": "7.4e+13", "log10_rate_constant_per_s": {"rev-vdW-DF2": [5.6, 7.1, 8.2], "r²SCAN+rVV10": [5.1, 6.8, 7.9], "optB88-vdW": [5.9, 7.4, 8.4], "RPBE": [7.5, 8.7, 9.6], "range": [2.4, 1.9, 1.7], "range_without_RPBE": [0.8, 0.6, 0.5]}}}, "in_rev-vdW-DF2": {"apart": {"CH3CH2OH*": "O to 2 Mo", "F*": "F to 3 Mo", "CH3CH2O*": "O to 3 Mo", "HF*": "F to 1 Mo"}, "along_the_path": {"before": {"eV_against_the_top_on_the_structures_mesh": -0.58, "parting_O8–H9_Å": 1.0, "forming_H9–F10_Å": 1.59, "bonded": "O to 1 Mo; F to 2 Mo"}, "top": {"eV_against_the_top_on_the_structures_mesh": 0.0, "parting_O8–H9_Å": 2.09, "forming_H9–F10_Å": 0.94, "bonded": "O to 2 Mo"}, "after": {"eV_against_the_top_on_the_structures_mesh": -0.42, "parting_O8–H9_Å": 3.93, "forming_H9–F10_Å": 0.95, "bonded": "O to 3 Mo"}}, "at_the_top": {"bonds_to_the_slab_Å": {"O8–Mo(s)": [2.06, 2.14]}, "own_bonds_Å": {"C1–C5": 1.51, "C5–O8": 1.47}, "bader_charge_e": -0.5, "bader_charges_e": {"C1": 0.03, "C5": 0.42, "O8": -1.1, "F10": -0.71}, "work_function_eV": {"the_layer_alone": 5.59, "with_it": 5.13}, "wavenumbers_cm-1": "305i 66 77 86 108 126 185 205 259 285 338 497 535 791 839 978 1077 1121 1264 1348 1374 1428 1446 1462 2948 2955 3005 3021 3060 3714", "to_the_nearest_spectators_Å": ["H7–F(l) 2.26", "H9–F(l) 2.40", "H2–F(l) 2.40"], "structure_Å": "C1 0.00 0.00 3.86; H2 0.83 -0.64 3.54; H3 -0.28 -0.28 4.89; H4 0.35 1.04 3.89; C5 -1.22 -0.18 2.98; H6 -2.09 0.38 3.37; H7 -1.50 -1.24 2.91; O8 -0.98 0.33 1.63; H9 -0.96 2.14 2.67; F10 -1.54 2.88 2.79; Mo(s) 0.35 0.51 -0.03; Mo(s) -2.28 0.56 0.04; F(l) 0.03 -2.35 1.67; F(l) 1.07 2.76 1.56; F(l) 1.76 -0.12 1.39"}}, "notes_on_the_results": {"doubts": ["In rev-vdW-DF2 1 of 5 starts of HF* didn't stay as they were. The lowest of those bonded to a spectator, or changed or pushed off one, 0.10 eV above the given state."]}, "run_times": ["a search for a fragment's layers with the learned potential PET-MAD (90 atoms): 5,253 s on 16 vCPUs (AMD EPYC).", "anneals by molecular dynamics, and relaxations with a learned potential, and not DFT (76 atoms): 202 s on one shared H100.", "relaxations with a learned potential, and not DFT (76 atoms): 2 s on one shared H100.", "rev-vdW-DF2 relaxation of a slab in our DFT code, 5 runs (76 atoms): 44 to 73 s each on 16 vCPUs (AMD EPYC).", "rev-vdW-DF2 single point on a slab in our DFT code, with a search for lower electronic states, 4 runs (76 to 86 atoms): 30 to 655 s each on 16 vCPUs (AMD EPYC, Intel Xeon).", "a search for a fragment's poses with the learned potential PET-MAD (73 atoms): 307 s on 16 vCPUs (AMD EPYC).", "a search for a step's saddles with the learned potential PET-MAD, 2 runs (74 to 86 atoms): 1,125 to 1,918 s each on 16 vCPUs (AMD EPYC, Intel Xeon).", "a search for a fragment's poses among spectators with the learned potential PET-MAD (85 atoms): 316 s on 16 vCPUs (AMD EPYC).", "rev-vdW-DF2 search for a saddle and its ends in our DFT code, with the learned potential PET-MAD choosing the steps (86 atoms): 1,801 s on 16 vCPUs (AMD EPYC).", "r²SCAN+rVV10 single point on a slab in our DFT code, with a search for lower electronic states, 2 runs (76 to 86 atoms): 131 to 168 s each on 16 vCPUs (AMD EPYC).", "optB88-vdW single point on a slab in our DFT code, with a search for lower electronic states, 2 runs (76 to 86 atoms): 52 to 99 s each on 16 vCPUs (AMD EPYC).", "RPBE single point on a slab in our DFT code, with a search for lower electronic states, 2 runs (76 to 86 atoms): 64 to 105 s each on 16 vCPUs (AMD EPYC).", "rev-vdW-DF2 force constants of an adsorbate by finite differences in our DFT code, 2 runs (86 atoms): 507 to 2,232 s each on 16 vCPUs (AMD EPYC, Intel Xeon)."]}